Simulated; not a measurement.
{"formula": "Mn3TiO8", "space_group": "P6_3mc", "property": "dielectric response", "method": {"name": "r²SCAN+U (U = 1.7 eV on Mn and 1.4 eV on Ti) finite displacements for the vibrations and the Born charges, by forces and Berry phases, and HSE06 perturbation theory for the electronic permittivity, at 0 K, in its magnetic order", "program": "dft", "known_error": "In our tests of this method on magnetic insulators in which HSE06 gave a value, most of them with a U, the electronic permittivity was typically 5% from the measured one (12 crystals, whose mean errors reached 10%), and the static one typically 7% (15, many measured at room temperature, whose mean errors reached 21%)."}, "notes": ["Perturbation theory here doesn't take r²SCAN with spin, so the electronic permittivity is HSE06's, on the same structure.", "The indices and the reflectance, at normal incidence, hold well below the gap and above the vibrations, and the polarisability is by Clausius and Mossotti's relation. A single permittivity is a mean over directions, and the single index and the reflectance follow from the mean electronic permittivity. The principal indices are listed lowest first, and the birefringence is their spread.", "Tensors have x along a and y in the plane of a and b, and a Born tensor is that of the atom at its site's listed position, with a row for each direction of the field. An element's sites are numbered in the structure's order.", "The listed frequencies are harmonic, at Γ and transverse, with each degenerate set given once. Stability away from Γ wasn't calculated.", "The static permittivity is for a cell that keeps its shape, so it leaves out any part from a piezoelectric strain.", "The remaining notes are on the crystal's structure and ground state.", "In our tests on oxides, the gap in r²SCAN with a U missed measured ones by 0.5 eV on average, and was about as often too wide as too narrow.", "r²SCAN+U can choose the wrong magnetic order, or give one to a crystal that really has none."], "caution": "The crystal's structure or ground state is in some doubt; see the notes after the results.", "structure": {"cell": {"a": 5.686, "c": 8.936}, "sites": [["Mn", "6c", 0.1681, 0.8319, 0], ["Ti", "2b", "1/3", "2/3", 0.2821], ["O", "2a", 0, 0, 0.1032], ["O", "2b", "1/3", "2/3", 0.8908], ["O", "6c", 0.1653, 0.8347, 0.3874], ["O", "6c", 0.4805, 0.5195, 0.1206]], "relaxed_in": "r²SCAN+U (U = 1.7 eV on Mn and 1.4 eV on Ti)", "starting_structure": "a calculated one from the Alexandria database"}, "values": {"static_permittivity": 18.8, "electronic_permittivity": 6.27, "ionic_permittivity": 12.5, "refractive_index": 2.5, "principal_refractive_indices": [2.297, 2.602, 2.602], "birefringence": 0.305, "reflectance_below_the_gap": 0.184, "electronic_polarisability_Å3_per_formula_unit": 19.0, "static_permittivity_tensor": [[18.1, 0, 0], [0, 18.1, 0], [0, 0, 20.1]], "electronic_permittivity_tensor": [[6.77, 0, 0], [0, 6.77, 0], [0, 0, 5.28]], "born_charges_e": [{"site": "Mn", "mean": 4.26, "tensor": [[5.77, -1.02, 0.77], [-1.02, 4.59, -0.44], [1.12, -0.65, 2.42]]}, {"site": "Ti", "mean": 5.78, "tensor": [[4.58, 0, 0], [0, 4.58, 0], [0, 0, 8.19]]}, {"site": "O1", "mean": -2.29, "tensor": [[-3.13, 0, 0], [0, -3.13, 0], [0, 0, -0.61]]}, {"site": "O2", "mean": -1.99, "tensor": [[-2.64, 0, 0], [0, -2.64, 0], [0, 0, -0.7]]}, {"site": "O3", "mean": -2.76, "tensor": [[-2.89, -0.15, 1.28], [-0.15, -3.07, -0.74], [1.67, -0.97, -2.33]]}, {"site": "O4", "mean": -2.0, "tensor": [[-1.41, -0.68, 0.23], [-0.68, -2.19, -0.14], [0.38, -0.22, -2.39]]}], "infrared_active_frequencies_cm-1": [226, 276, 284, 318, 386, 389, 405, 457, 487, 495, 500, 519, 536, 538, 584, 625, 634, 647, 724], "permittivity_that_each_adds": [0.06, 0.01, 3.81, 0.02, 0.74, 0.05, 3.32, 2.07, 0.23, 0.66, 0.71, 0.05, 0.0, 0.01, 0.43, 0.06, 0.13, 0.0, 0.11], "other_optical_frequencies_cm-1": [100, 188, 193, 195, 201, 240, 292, 334, 381, 390, 419, 431, 437, 456, 467, 472, 497, 501, 517, 523, 534, 589, 609, 636, 641, 662, 789], "highest_polar_longitudinal_frequency_cm-1": 796}, "ground_state": {"method": "r²SCAN+U", "program": "dft", "energy_above_hull_meV_per_atom": 49, "magnetic_order": "ferromagnetic"}, "notes_on_the_results": {"notes": ["Of the 12.5 that the ions add to the mean permittivity, 3.81 comes from the vibration at 284 cm⁻¹ (kinetic energy 74% Ti and 17% O), 3.32 from that at 405 cm⁻¹ (73% O and 25% Mn) and 2.07 from that at 457 cm⁻¹ (87% O and 13% Mn). The polar vibrations' mean frequency, weighted by what each adds and taken over inverse squares, is 368 cm⁻¹.", "The lowest optical vibration's kinetic energy is 56% Mn, 28% O and 16% Ti, and the highest one's 87% O.", "For comparison, the crystal was relaxed again and calculated wholly in PBEsol, with a U of 3.9 eV on Mn. Its volume there is 0.1% larger. Its gap on the k-mesh is then 1.58 eV. That gives a mean electronic permittivity of 7.66 and a static one of 19.0, with the lowest vibration at 95 cm⁻¹. That relaxation, and any run in PBEsol with phonons or Berry phases, count in this record's times, but not in its values.", "The remaining notes are on the crystal's structure and ground state.", "Learned potentials relaxed some other structures of this formula and put them higher, and DFT didn't calculate them, so one may still be lower."]}, "run_times": {"this_property": ["r²SCAN+U finite-difference Γ-point phonons with their ground state (24 atoms, 75 k-points, spin-polarised): 5.6 min on 16 vCPUs (Intel Xeon).", "r²SCAN+U single point with Berry-phase polarisation (24 atoms, 100 k-points, spin-polarised): 45 s on 4 vCPUs (Intel Xeon).", "r²SCAN+U single point with Berry-phase polarisation, 18 runs (24 atoms, 100 k-points, spin-polarised): 12 to 61 s each on 16 vCPUs, summing to 10 min.", "HSE06 single point (24 atoms, 18 k-points, spin-polarised): 48 s on 16 vCPUs (Intel Xeon).", "HSE06 DFPT permittivity and Born charges with their ground state (24 atoms, 18 k-points, further k-points of its own for the field's response, spin-polarised): 5.2 min on 32 vCPUs (Intel Xeon).", "PBEsol+U single point, 2 runs (24 atoms, spin-polarised): 17 s (48 k-points) and 31 s (245 k-points) on 4 vCPUs (AMD EPYC).", "PBEsol+U relaxation (24 atoms, 48 k-points, spin-polarised, 7 steps): 25 s on 4 vCPUs (AMD EPYC).", "PBEsol+U single point with band energies, 2 runs (24 atoms, 245 k-points, spin-polarised): 17 s (bands at 17 k-points) and 24 s (bands at 50 k-points) on 16 vCPUs (AMD EPYC).", "PBEsol+U DFPT Γ-point phonons, permittivity and Born charges with their ground state (24 atoms, 75 k-points, further k-points of its own for the field's response, spin-polarised): 4.3 min on 16 vCPUs (Intel Xeon).", "Together these used 8.8 vCPU-hours."]}}